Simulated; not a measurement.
{"formula": "C4H3BF2LiNO4", "space_group": "Pnma", "property": "Bader charges", "method": {"name": "r²SCAN+rVV10, with Bader's analysis of the density", "program": "our DFT code", "known_error": "In our tests on over 100 crystals, our DFT code's and VASP's mean charges of an element differed by 0.01 e in the median, and by about 0.3 e at most, in perchlorates, where our DFT code's match a calculation with all the electrons."}, "notes": ["Sites are numbered by element in the order of the structure's list, and are given only where an element's atoms differ by 0.05 e or more.", "A Bader charge is not an oxidation state: in a salt it's usually smaller, and in an alloy it also counts how the atoms share the space.", "Our own script averages the atoms' charges, and gives any maximum of the density on a bond between two like atoms of a non-metal or metalloid to those atoms.", "The remaining notes are on the crystal's structure and ground state.", "The gap in r²SCAN+rVV10 is typically 20 to 30% too narrow, by our tests."], "structure": {"cell": {"a": 7.944, "b": 6.077, "c": 14.473}, "sites": [["Li", "4c", 0.0383, 0.25, 0.0291], ["B", "4c", 0.0824, 0.25, 0.6923], ["C", "4c", 0.1027, 0.25, 0.4158], ["C", "4c", 0.4224, 0.25, 0.0755], ["C", "8d", 0.0653, 0.1246, 0.8413], ["O", "8d", 0.0558, 0.0181, 0.9124], ["O", "8d", 0.0759, 0.0541, 0.7573], ["N", "4c", 0.2785, 0.25, 0.0664], ["H", "4c", 0.1378, 0.25, 0.3429], ["H", "8d", 0.1538, 0.1037, 0.4491], ["F", "4c", 0.2298, 0.25, 0.6436], ["F", "4c", 0.4426, 0.25, 0.8635]], "relaxed_in": "r²SCAN+rVV10", "starting_structure": "a measured one from the Crystallography Open Database"}, "values": {"mean_charges_e": {"Li": 0.91, "B": 2.47, "C": 1.15, "O": -1.31, "N": -1.39, "H": 0.12, "F": -0.86}, "charges_of_unlike_sites_e": {"C1": 0.07, "C2": 0.99, "C3": 1.77}, "mean_basin_volumes_Å3": {"Li": 3.2, "B": 1.1, "C": 7.1, "O": 16.6, "N": 21.0, "H": 6.0, "F": 16.0}}, "ground_state": {"method": "r²SCAN+rVV10", "program": "our DFT code", "energy_above_hull_meV_per_atom": 183, "magnetic_order": "none"}, "notes_on_the_results": {"notes": ["The basins leave out 3% of the cell, where the density is under 0.001 electrons per bohr³.", "The remaining notes are on the crystal's structure and ground state.", "Its volume ends 5% smaller than in the measured structure from which it began. The calculation leaves out thermal and zero-point expansion."]}, "run_times": {"this_property": ["Our DFT code, r²SCAN+rVV10 single point with Bader charges (64 atoms, 60 k-points): 39 s on 16 vCPUs (AMD EPYC)."]}}